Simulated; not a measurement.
{"formula": "ZnCrAsO6", "space_group": "P4_2nm", "property": "Bader charges", "method": {"name": "r²SCAN+U (U = 1 eV on Cr), with Bader's analysis of the density", "program": "our DFT code", "known_error": "In our tests on over 100 crystals, our DFT code's and VASP's mean charges of an element differed by 0.01 e in the median, and by about 0.3 e at most, in perchlorates, where our DFT code's match a calculation with all the electrons."}, "notes": ["Sites are numbered by element in the order of the structure's list, and are given only where an element's atoms differ by 0.05 e or more.", "A Bader charge is not an oxidation state: in a salt it's usually smaller, and in an alloy it also counts how the atoms share the space.", "Our own script averages the atoms' charges, and gives any maximum of the density on a bond between two like atoms of a non-metal or metalloid to those atoms.", "The remaining notes are on the crystal's structure and ground state.", "r²SCAN+U can choose the wrong magnetic order, or give one to a crystal that really has none."], "values": {"mean_charges_e": {"Zn": 1.47, "Cr": 2.2, "As": 2.9, "O": -1.09}, "charges_of_unlike_sites_e": {"O1": -1.08, "O2": -1.06, "O3": -1.14}, "mean_basin_volumes_Å3": {"Zn": 8.0, "Cr": 6.5, "As": 5.9, "O": 11.0}}, "structure": {"cell": {"a": 4.424, "c": 8.806}, "sites": [["Zn", "2a", 0, 0, 0], ["Cr", "2a", 0, 0, 0.3349], ["As", "2a", 0, 0, 0.6637], ["O", "4c", 0.1837, 0.1837, 0.4984], ["O", "4c", 0.2082, 0.2082, 0.8159], ["O", "4c", 0.2145, 0.2145, 0.1725]], "relaxed_in": "r²SCAN+U (U = 1 eV on Cr)", "starting_structure": "a calculated one from the Alexandria database"}, "ground_state": {"method": "r²SCAN+U", "program": "our DFT code", "energy_above_hull_meV_per_atom": 147, "magnetic_order": "ferromagnetic"}, "notes_on_the_results": {"notes": ["The remaining notes are on the crystal's structure and ground state.", "In our tests on oxides of tetravalent or pentavalent Cr, so narrow a gap in r²SCAN with a U was typically a quarter of HSE06's. So it may be several times too narrow, though the only one that we could set against measurement was too wide."]}, "run_times": {"this_property": ["Our DFT code, r²SCAN+U single point with Bader charges (18 atoms, 288 k-points, spin-polarised): 36 s on 16 vCPUs (AMD EPYC)."]}}